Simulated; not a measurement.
{"formula": "TaV4Al3", "space_group": "Pmmm", "property": "orbital make-up of the electronic states", "method": {"name": "r²SCAN, with Löwdin's projections of the states", "program": "our DFT code", "known_error": "In our tests on 61 crystals, our DFT code and VASP agreed within 0.05 eV on a centre and 1 point on a share nine times in ten, but another choice of orbitals often changes a share by 10 to 60% of itself, and typically moves a centre by 0.1 eV, or by 0.3 for an early metal's d and 0.7 for a metal's p."}, "notes": ["Our DFT code projects the states on free atoms' orbitals, made orthogonal by Löwdin's method, and our own script averages over energy, so counts and shares are approximate.", "A shell's centre is the mean energy of the middle 80% of its filled states, over all its element's atoms, and its marks are the means around their 10% and 90% points. Its count includes its share of the bonds, so a formally empty shell has one too.", "Energies are from the Fermi level, and states are counted down to −17 eV. A shell may have gaps between its marks, so its centre is a mean and needn't be a level. Weight in a distant band can pull a mark far out, and the centre too.", "Densities of states are of both spins, and are converged to about 5%, except beside narrow peaks and in dips. Those at the Fermi level are averaged over about 0.1 eV, so beside a steep edge they take in its tail.", "The rest of the states lies in shells that aren't named, such as most elements' outer s, or in no orbital, as between the atoms. Most metals' empty p shells aren't projected on, so their neighbours' counts and shares take in part of that weight.", "These states are calculated without spin–orbit coupling, which would split Ta 5d.", "The remaining notes are on the crystal's structure and ground state.", "r²SCAN can give a metal moments that are too large, or that the real one lacks, and can choose the wrong order."], "values": {"filled_shells": {"Ta 5d": {"electrons_per_atom": 4.2, "centre_eV": -2.23, "lower_mark_eV": -4.5, "upper_mark_eV": -0.6}, "V 3d": {"electrons_per_atom": 3.9, "centre_eV": -1.57, "lower_mark_eV": -3.5, "upper_mark_eV": -0.4}, "Al 3p": {"electrons_per_atom": 2.5, "centre_eV": -3.34, "lower_mark_eV": -6.9, "upper_mark_eV": -1.1}}, "states_at_the_fermi_level_per_eV_per_atom": 0.52, "mean_states_per_eV_per_atom_in_ranges_from_the_fermi_level": {"−1.5 to 0 eV": 0.93, "−0.3 to 0 eV": 0.63, "0 to 0.3 eV": 0.54, "0 to 1.5 eV": 0.77}, "shares_at_the_fermi_level_percent": {"V 3d": 69, "Ta 5d": 14, "Al 3p": 9, "the rest": 8}, "states_at_the_fermi_level_per_eV_per_atom_of_its_element": {"Ta 5d": 0.6, "V 3d": 0.72, "Al 3p": 0.12}}, "structure": {"cell": {"a": 3.514, "b": 4.065, "c": 8.364}, "sites": [["Ta", "1a", 0, 0, 0], ["V", "2r", 0, 0.5, 0.2586], ["V", "2s", 0.5, 0, 0.2545], ["Al", "1c", 0, 0, 0.5], ["Al", "1f", 0.5, 0.5, 0], ["Al", "1h", 0.5, 0.5, 0.5]], "relaxed_in": "r²SCAN", "starting_structure": "a calculated one from the Alexandria database"}, "ground_state": {"method": "r²SCAN", "program": "our DFT code", "energy_above_hull_meV_per_atom": 120, "magnetic_order": "antiferromagnetic"}, "notes_on_the_results": {"notes": ["Within 1.5 eV of the Fermi level the density of states, per eV and atom and averaged over about 0.1 eV, is highest (1.32) at −1.00 eV. It stays above half of that from −2.83 to −0.18 eV, which reaches beyond those 1.5 eV. Within 1.5 eV of the Fermi level it is lowest (0.52) at +0.10 eV."]}, "run_times": {"this_property": ["Our DFT code, r²SCAN single point with density of states (16 atoms, 270 k-points, 1,216-point k-mesh for the density of states, spin-polarised): 86 s on 16 vCPUs (AMD EPYC)."]}}